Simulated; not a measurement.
{"formula": "VSI", "space_group": "P2_1/m", "property": "electric field gradients and quadrupole couplings", "method": {"name": "r²SCAN+rVV10", "program": "dft", "known_error": "In our tests on 74 crystals, none a known magnet or with a U, 83 quadrupole couplings lay typically 10% from the measured ones, but small ones can be far off, and in four salts with nearly degenerate d orbitals Fe's Mössbauer splittings were mostly 1.6 to 3 times too large."}, "notes": ["The gradients are for atoms at rest. Vzz is the tensor's principal value of largest size. A coupling is the size of eQVzz/h, for the isotope's tabulated quadrupole moment Q (Stone, IAEA, INDC(NDS)-0833, 2021).", "Spin–orbit coupling is left out, which can move the gradients at and beside I. In our tests it moved some heavy elements' by next to nothing, and Bi's in Bi₂Se₃ by over half.", "The gradients are those of the magnetic state, whose order, uneven filling of the orbitals or slight distortion can give a site a gradient or an asymmetry that the structure's symmetry forbids. Where it makes a site's atoms differ, the largest is given. An NQR line leaves out the hyperfine field of that order, which would split it.", "The remaining notes are on the crystal's structure and ground state.", "Without a U, r²SCAN+rVV10 can turn an insulating oxide or halide with moments into a metal.", "r²SCAN+rVV10 can give a metal moments that are too large, or that the real one lacks, and can choose the wrong order.", "r²SCAN's large moments on V made several metals' volumes over 5% too large in our tests."], "caution": "Some of these results are doubtful; see the notes after them.", "values": {"sites": {"V": {"Vzz_1e21_V_per_m2": -4.32, "asymmetry": 0.31, "isotope": "51V", "quadrupole_coupling_size_MHz": 5.44, "highest_NQR_line_MHz": 1.15}, "S": {"Vzz_1e21_V_per_m2": -2.67, "asymmetry": 0.11, "isotope": "33S", "quadrupole_coupling_size_MHz": 4.47, "highest_NQR_line_MHz": 2.24}, "I": {"Vzz_1e21_V_per_m2": -26.3, "asymmetry": 0.49, "Vzz_axis": "along b", "isotope": "127I", "quadrupole_coupling_size_MHz": 437, "highest_NQR_line_MHz": 126}}}, "structure": {"cell": {"a": 3.784, "b": 4.704, "c": 8.602, "beta": 92.73}, "sites": [["V", "2e", 0.2057, 0.25, 0.1016], ["S", "2e", 0.6983, 0.25, 0.9259], ["I", "2e", 0.7377, 0.25, 0.3382]], "relaxed_in": "r²SCAN+rVV10", "starting_structure": "a calculated one from the Alexandria database"}, "ground_state": {"method": "r²SCAN+rVV10", "program": "dft", "energy_above_hull_meV_per_atom": 43, "magnetic_order": "ferromagnetic"}, "notes_on_the_results": {"notes": ["By Löwdin's projections, I's p orbital along the axis of Vzz holds 1.89 electrons, and the two across it 1.70 each on average. These counts move charge from anions to cations, so they compare only between sites with like neighbours, and to about 0.03 electron. In our tests an imbalance of under 0.2 electron followed the gradient poorly.", "At V and S, a coarser mesh of k-points may change the gradient by up to a quarter, or by 0.04 × 10²¹ V/m² where it is small."]}, "run_times": {"this_property": ["r²SCAN+rVV10 single point with electric field gradients, 2 runs (6 atoms, spin-polarised): 43 s (1,232 k-points) and 74 s (2,520 k-points) on 16 vCPUs (Intel Xeon).", "r²SCAN+rVV10 single point (6 atoms, 640 k-points, spin-polarised): 29 s on 16 vCPUs (Intel Xeon).", "Together these used 39 vCPU-minutes."]}}